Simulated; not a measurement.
{"formula": "MnPtTiO6", "space_group": "P-31c", "property": "effective masses", "method": {"name": "r²SCAN+U without spin–orbit coupling or phonons, as the bare bands' conductivity masses, averaged over each edge's carriers at 300 K", "program": "The DFT code and BoltzTraP2 26.3.1"}, "notes": ["A carrier's mass is the harmonic mean over directions.", "The distance to the next band is the least at one k-point, among the states within 0.1 eV of the edge.", "Spin–orbit coupling on its heavy atoms can change the masses markedly.", "The moments are held in their order, which a real crystal may have lost at 300 K. Another order, even of nearly the same energy, can halve or double a heavy mass.", "These masses can depend strongly on the U, and with the same U two codes differed by a quarter in one of our tests. Real carriers in such a crystal may hop as small polarons, which are left out.", "Coordinates of k are in the reciprocal axes of the conventional cell.", "The remaining notes are on the crystal's structure and ground state.", "In our tests on oxides, the gap in r²SCAN with a U missed measured ones by 0.5 eV on average, and was about as often too wide as too narrow.", "r²SCAN+U can choose the wrong magnetic order, or give one to a crystal that really has none."], "caution": "Some of these results are doubtful; see the notes after them.", "values": {"electron_mass_mₑ": 2.0, "electron_masses_by_direction_mₑ": {"in the ab plane": 2.4, "along c": 1.5}, "electron_density_of_states_mass_mₑ": 3.4, "effective_density_of_conduction_states_at_300_K_per_cm3": 1.6e+20, "conduction_bottom_at": "Γ", "distance_to_the_next_conduction_band_of_its_spin_eV": 0.0, "hole_mass_mₑ": 3.1, "hole_masses_by_direction_mₑ": {"in the ab plane": 5.3, "along c": 1.7}, "hole_density_of_states_mass_mₑ": 10, "effective_density_of_valence_states_at_300_K_per_cm3": 8.3e+20, "valence_top_at": "near k = (0.49, −0.14, 0.44)", "distance_to_the_next_valence_band_of_its_spin_eV": 0.0}, "structure": {"cell": {"a": 4.892, "c": 8.624}, "sites": [["Mn", "2b", 0, 0, 0], ["Pt", "2c", "1/3", "2/3", 0.25], ["Ti", "2d", "2/3", "1/3", 0.25], ["O", "12i", 0.0103, 0.3318, 0.6227]], "relaxed_in": "r²SCAN+U (U = 1.7 eV on Mn and 1.4 eV on Ti)", "starting_structure": "a calculated one from the Alexandria database"}, "ground_state": {"method": "r²SCAN+U", "program": "dft", "energy_above_hull_meV_per_atom": 102, "magnetic_order": "antiferromagnetic"}, "notes_on_the_results": {"notes": ["Two bands of one spin meet at the conduction bottom, to within 5 meV.", "The gap of these bands, 1.05 eV, is well under HSE06's, 2.07, but HSE06 can overstate the gaps of such compounds, so either may be the nearer."], "on_the_method": {"known_error": "We have no test on magnets or on bands as narrow as its holes', whose masses depend strongly on the functional and the U, and whose real carriers often hop as small polarons."}}, "run_times": {"this_property": ["r²SCAN+U single point with band energies, 6 runs (18 atoms, 320 k-points, spin-polarised): from 20 s (bands at 73 k-points) to 62 s (bands at 320 k-points) on 16 vCPUs, summing to 3.6 min.", "BoltzTraP2, band interpolation and Boltzmann transport (18 atoms, 12 bands, 476 irreducible k-points): 20 s on 4 vCPUs (AMD EPYC).", "Together these used 59 vCPU-minutes."]}}